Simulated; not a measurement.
{"formula": "Te", "space_group": "Pm-3m", "property": "orbital make-up of the electronic states", "method": {"name": "r²SCAN+rVV10, with Löwdin's projections of the states", "program": "our DFT code", "known_error": "In our tests on 61 crystals, our DFT code and VASP agreed within 0.05 eV on a centre and 1 point on a share nine times in ten, but another choice of orbitals often changes a share by 10 to 60% of itself, and typically moves a centre by 0.1 eV, or by 0.3 for an early metal's d and 0.7 for a metal's p."}, "notes": ["Our DFT code projects the states on free atoms' orbitals, made orthogonal by Löwdin's method, and our own script averages over energy, so counts and shares are approximate.", "A shell's centre is the mean energy of the middle 80% of its filled states, over all its element's atoms, and its marks are the means around their 10% and 90% points. Its count includes its share of the bonds, so a formally empty shell has one too.", "Energies are from the Fermi level, and states are counted down to −17 eV. A shell may have gaps between its marks, so its centre is a mean and needn't be a level. Weight in a distant band can pull a mark far out, and the centre too.", "Densities of states are of both spins, and are converged to about 5%, except beside narrow peaks and in dips. Those at the Fermi level are averaged over about 0.1 eV, so beside a steep edge they take in its tail.", "The rest of the states lies in shells that aren't named, such as most elements' outer s, or in no orbital, as between the atoms.", "These states are calculated without spin–orbit coupling, which would split Te 5p."], "structure": {"cell": {"a": 3.171}, "sites": [["Te", "1a", 0, 0, 0]], "relaxed_in": "r²SCAN+rVV10", "starting_structure": "a calculated one from the Materials Project"}, "values": {"filled_shells": {"Te 5s": {"electrons_per_atom": 1.9, "centre_eV": -11.63, "lower_mark_eV": -13.4, "upper_mark_eV": -6.8}, "Te 5p": {"electrons_per_atom": 4.0, "centre_eV": -3.41, "lower_mark_eV": -6.8, "upper_mark_eV": -0.8}}, "states_at_the_fermi_level_per_eV_per_atom": 0.54, "mean_states_per_eV_per_atom_in_ranges_from_the_fermi_level": {"−1.5 to 0 eV": 0.55, "−0.3 to 0 eV": 0.54, "0 to 0.3 eV": 0.56, "0 to 1.5 eV": 0.6}, "shares_at_the_fermi_level_percent": {"Te 5p": 92, "Te 5s": 5, "the rest": 3}, "states_at_the_fermi_level_per_eV_per_atom_of_its_element": {"Te 5s": 0.029, "Te 5p": 0.5}}, "ground_state": {"method": "r²SCAN+rVV10", "program": "our DFT code", "energy_above_hull_meV_per_atom": 66, "magnetic_order": "none"}, "notes_on_the_results": {"notes": ["Within 1.5 eV of the Fermi level the density of states, per eV and atom and averaged over about 0.1 eV, is highest (0.69) at +1.35 eV. Within 1.5 eV of the Fermi level it is lowest (0.54) at −0.10 eV.", "The remaining notes are on the crystal's structure and ground state.", "The crystal's relaxation began in space group Pmc2_1 with 4 atoms in the primitive cell, and ended within 0.03 Å of the higher symmetry of space group Pm-3m.", "The crystal lies 66 meV per atom above another structure of this formula, a measured one (COD 9008580) in space group P3_221, whose strongest bonds, judged by their lengths, form chains."]}, "run_times": {"this_property": ["Our DFT code, r²SCAN+rVV10 single point with density of states (1 atom, 11×11×11 k-mesh, 21×21×21 k-mesh for the density of states): 9 s on 4 vCPUs (AMD EPYC)."]}}